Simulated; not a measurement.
{"formula": "Ti11Co4Al9", "space_group": "Cmmm", "property": "magnetic ground state among collinear orders", "method": {"name": "r²SCAN", "program": "dft", "known_error": "On metals of V to Ni other than oxides and halides in our tests, it told rightly whether a magnet has a net moment or is an antiferromagnet in 82 of 96, made strong magnets' net moments 14% too large on average, and gave moments to 13 of 22 that have no magnetic order. Its competing phases and elements may have used any of our builds. Put on one zero, their energies agreed within 0.13 meV per atom in nine of ten, but about one magnetic run in fifty ended in another state."}, "notes": ["The moments are spins alone, and a site's is that within a sphere whose radius is about 0.4 of its atom's shortest bond.", "A label such as Ti5 counts that element's sites, in the structure's order.", "r²SCAN puts the magnetic metals Cr, Fe and Co too low in energy beside many of their compounds, so one that has been made can seem unstable, most of all where that element is among its competing phases.", "Plain r²SCAN's moments in the antiferromagnetic metals that we tested were about right where the measured ones are large, but 1 to 2 μB too high where those are about 2 μB or less. Plain r²SCAN also gives moments, small or large, to many metals that have no magnetic order."], "caution": "Some of these results are doubtful; see the notes after them.", "values": {"magnetic_order": "antiferromagnetic", "kind_of_order_is_decided_in_this_method": true, "net_moment_μB_per_formula_unit": 0.0, "site_moments_μB": {"Ti5": [0.05, -0.05], "Co": [0.84, -0.84]}, "list_of_orders": [{"order": "the ground state's order (spins opposed in all of the Co–Co pairs at 3.93 Å, all at 3.95 Å and none at 6.11 Å)", "energy_meV_per_magnetic_atom": -19.7}, {"order": "spins opposed in all of the Co–Co pairs at 3.93 Å, all at 3.95 Å and all at 6.11 Å", "energy_meV_per_magnetic_atom": -13.0}, {"order": "spins opposed in all of the Co–Co pairs at 3.93 Å, none at 3.95 Å, all of the Co–Ti3 pairs at 4.76 Å and none of the Co–Co pairs at 6.11 Å (0.3 μB on Ti)", "energy_meV_per_magnetic_atom": -12.1}, {"order": "parallel spins (0.2 μB on Ti and 0.7 μB on Co)", "energy_meV_per_magnetic_atom": 0}]}, "structure": {"cell": {"a": 12.777, "b": 19.068, "c": 2.967}, "sites": [["Ti", "2a", 0, 0, 0], ["Ti", "4g", 0.3148, 0, 0], ["Ti", "4i", 0, 0.1554, 0], ["Ti", "4i", 0, 0.3766, 0], ["Ti", "8p", 0.2386, 0.1754, 0], ["Co", "8q", 0.1542, 0.3972, 0.5], ["Al", "2c", 0.5, 0, 0.5], ["Al", "8q", 0.1038, 0.2631, 0.5], ["Al", "8q", 0.147, 0.0716, 0.5]], "relaxed_in": "r²SCAN", "starting_structure": "a calculated one from the Alexandria database"}, "ground_state": {"method": "r²SCAN", "program": "dft", "energy_above_hull_meV_per_atom": 16}, "notes_on_the_results": {"notes": ["By their coarse meshes of k-points, the list's energies can be several meV off.", "Spins are parallel out to 2.97 Å, and opposed in all of the Co–Co pairs at 3.92 Å and in all at 3.94 Å. The spins form (110) layers 1.1 to 5.2 Å apart, two up and two down.", "This is the lowest state found from 18 collinear starts. The list's distances and energies, per Co, are from rougher runs with fewer k-points, on the structure relaxed from parallel spins. With the two compared states relaxed and with the full k-points, this state lies 20 meV per Co below parallel spins. The list leaves out further states, from −9.1 up."]}}